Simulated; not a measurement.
{"formula": "BaSeS3", "space_group": "Pnma", "property": "large polarons", "method": {"name": "r²SCAN+rVV10, by Fröhlich's model and Feynman's solution of it, from the band masses, the Born charges and the vibrations at Γ, with the response to a field in r²SCAN", "program": "dft", "known_error": "In our tests on six simple semiconductors and halides, the electrons' coupling lay within 20% of the value that follows from measurements in five (listed by Devreese, arXiv:cond-mat/0004497) and was half of it in CuCl (whose measured phonon we took from memory), and holes, edges of d or f bands and compounds of Pb, Bi or Po weren't tested."}, "notes": ["Spin–orbit coupling is left out. Where an edge is made of the levels of Se, other than s levels, it can change that carrier's mass severalfold, and the other values change with the mass.", "Masses are in electron masses, at the polar phonons' energy from each band edge, and α is the Fröhlich coupling. The model leaves out short-range forces, which can trap a carrier whatever its α.", "Here k is in the reciprocal vectors of the cell that is given.", "The remaining notes are on the crystal's structure and ground state.", "The gap in r²SCAN+rVV10 is typically 20 to 30% too narrow, by our tests."], "caution": "Some of these results are doubtful; see the notes after them.", "structure": {"cell": {"a": 7.197, "b": 6.701, "c": 10.93}, "sites": [["Ba", "4c", 0.2473, 0.25, 0.0846], ["Se", "4c", 0.0056, 0.25, 0.7453], ["S", "4c", 0.142, 0.25, 0.5646], ["S", "8d", 0.1323, 0.5084, 0.8382]], "relaxed_in": "r²SCAN+rVV10", "starting_structure": "a calculated one from the Alexandria database"}, "values": {"electron_frohlich_coupling": 1.65, "electron_polaron_binding_meV": 38, "electron_polaron_mass_m_e": 0.91, "hole_frohlich_coupling": null, "hole_polaron_binding_meV": null, "hole_polaron_mass_m_e": null, "mean_longitudinal_polar_phonon_meV": 22}, "ground_state": {"method": "r²SCAN+rVV10", "program": "dft", "energy_above_hull_meV_per_atom": 35, "magnetic_order": "none"}, "notes_on_the_results": {"notes": ["ε∞ is 5.90 and ε₀ is 11.0, and 1/ε∞ − 1/ε₀, as a mean over directions, is 0.0778. The longitudinal polar modes that screen most lie between 11 and 47 meV. One mean stands for them only roughly.", "Electrons, at Γ: the conductivity mass is 0.65, and α uses ⟨√m⟩² = 0.69. Summed over the polar modes, α is 1.65, and with a mean phonon of 22 meV the length √(ħ/2mω) is 15.7 Å. The polaron is bound by 37.9 meV, and its mass is 0.91.", "Holes, at a point near k = (0.27, 0.4, 0): the conductivity mass is 1.2, and α uses ⟨√m⟩² = 1.7. Summed over the polar modes, α is 2.56, and with a mean phonon of 22 meV the length √(ħ/2mω) is 10.2 Å. The polaron is bound by 59.3 meV, and its mass is 2.5. With the band's anisotropy, the coupling is taken to add to the polaron's mass as α = 3.53 would in a round band. By direction and band, the masses run from about 0.65 to 16 or more, so one mass stands for them only roughly. None of these numbers for the holes counts as a value, since in r²SCAN+rVV10 another valley at a point near k = (0.47, 0, 0), or a flat stretch of the band, lies within 0.05 eV of their edge, and the model leaves that out."]}, "run_times": {"this_property": ["r²SCAN+rVV10 finite-difference Γ-point phonons with their ground state (20 atoms, 36 k-points): 2.0 min on 16 vCPUs (AMD EPYC).", "r²SCAN DFPT permittivity and Born charges with their ground state (20 atoms, 36 k-points, further k-points of its own for the field's response): 64 s on 16 vCPUs (AMD EPYC).", "r²SCAN+rVV10 single point with band energies, 4 runs (20 atoms, 24 k-points): from 7 s (bands at 18 k-points) to 29 s (bands at 197 k-points) on 16 vCPUs (AMD EPYC), summing to 61 s.", "r²SCAN+rVV10 single point with band energies, 2 runs (20 atoms, 24 k-points): 11 s (bands at 1 k-point) and 20 s (bands at 8 k-points) on 4 vCPUs (AMD EPYC).", "Together these used 68 vCPU-minutes."]}}